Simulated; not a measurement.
{"formula": "MoS2", "space_group": "P6_3/mmc", "property": "point defect", "of": {"defect": "B on Mo's site"}, "method": {"name": "DD-RSH-CAM supercell at one k-point, with the atoms relaxed from where r²SCAN+rVV10 left them after a search in PBEsol, and corrected for its size, with r²SCAN+rVV10's changes of energy in a larger supercell of 114 atoms", "program": "VASP 6.6.1, with our DFT code for the band gap and the permittivities, our DFT code for the step to the valence-band top and the gap's change on relaxing, and pydefect 0.10.1 for the correction", "known_error": "This sort of defect wasn't checked systematically, but donors' levels deeper than 0.1 eV were 0.4 eV from measured ones on average, and anion vacancies' 0.2 eV; those tests had no larger supercell and no relaxation in the hybrid. This method failed a later check on impurities of many sorts, though it would have passed without the cases in Ge. It missed 6 of 24 measured levels, and we allowed at most a fifth. With each missed one put at a band edge, it was off by 19% of the gap on average, and a guess of mid-gap by 28%. That leaves out 82 more, which it hadn't settled or hadn't been run for. Of the 17 in hosts other than Ge it missed 3, and was off by 14%, against that guess's 25%. Any check of this hybrid's levels against measurement, here or in the notes, used r²SCAN's step from the supercell's highest filled level to the valence-band top. None was repeated with the hybrid's own step, which is used here. That step is calculated in our DFT code, and is taken to be the same in VASP."}, "notes": ["Charges from +1 to −1 were calculated, in a supercell of 54 atoms whose images lie 9.5 Å apart. There, at one mean-value k-point, away from Γ, VASP relaxed 13 defect structures with PBEsol, and then, with r²SCAN+rVV10, the best at each charge that the defect held. A relaxation stops, often at its first step in the second functional, once it is predicted to gain under 4 meV more in the first or 8 meV in the second, and that gain is counted. One that runs out of steps may have up to 50 meV left. The size correction (after Kumagai and Oba) uses a static permittivity of 5.8 to 14.8 by axis.", "No charge more negative than −1 was calculated, though it may reach one, so a level may be missing. This B has three valence electrons fewer than the Mo that it replaces, so the defect could take electrons as far as a charge of −3, and may well have further acceptor levels. Only the nearest neighbours are listed, so longer bonds may be left out."], "caution": "Some of these results are doubtful; see the notes after them.", "structure": {"cell": {"a": 3.173, "c": 12.435}, "sites": [["Mo", "2c", "1/3", "2/3", 0.25], ["S", "4f", "1/3", "2/3", 0.6249]], "relaxed_in": "r²SCAN+rVV10", "starting_structure": "a measured one from the Crystallography Open Database"}, "values": {"host_band_gap_eV": 1.34, "stable_charges": [0, -1], "further_charges_may_be_stable": true, "transition_levels": [{"charges": "0/-1", "above_valence_band_eV": 0.35, "below_conduction_band_eV": 0.99}], "capture_of_a_carrier": {"charge_before": 0, "captures": "electron", "zero_phonon_line_eV": 0.99, "relaxation_energy_eV": 0.05, "mean_phonon_energy_meV": null, "huang_rhys_factor": null, "classical_barrier_to_nonradiative_capture_eV": null, "emission_peak_if_radiative_eV": 0.94, "emission_width_at_300_K_eV": 0.12}}, "ground_state": {"method": "r²SCAN+rVV10", "program": "our DFT code", "energy_above_hull_meV_per_atom": 0, "magnetic_order": "none"}, "notes_on_the_results": {"notes": ["VASP then relaxed the perfect cell and three of the defect's structures in DD-RSH-CAM, on the same lattice but without dispersion forces. The perfect cell's atoms moved by up to 0.02 Å, which gained 0.23 eV, and the defect's structures were given the same moves beforehand. The valence-band top is the perfect cell's highest level, moved by DD-RSH-CAM's own step from its k-point to the true top. The gap of 1.34 eV is DD-RSH-CAM's by our DFT code on r²SCAN's structure, less the 0.14 eV by which relaxing narrowed it in the crystal's own cell. The step from the perfect cell's highest filled level to the valence-band top is 0.34 eV, by two DD-RSH-CAM runs in our DFT code: the relaxed perfect supercell at its one k-point, and the crystal's own cell on a k-mesh, with its atoms given that part of the supercell's moves which keeps the crystal's symmetry. Having only one k-point shifts that level, usually downwards through the exact exchange, and counting the step from it cancels that error. DD-RSH-CAM's share of exact exchange falls from 100% at short range to 8% at long range, which is the inverse of the crystal's electronic permittivity, and is half way between at 0.3 Å. Where a band edge is made of d levels whose shell isn't full, DD-RSH-CAM's gap can be far too wide: by 1 to 3 eV in the monoxides from MnO to NiO (Liu et al., 2020, J. Phys.: Condens. Matter 32, 015502). In our tests it is 0.7 eV too wide in TiO₂, whose shell is empty, and in LiCoO₂, whose cobalt has no moment, it is 6.5 eV where HSE06 gives 4.2.", "With r²SCAN+rVV10, VASP also relaxed the states that are stable or nearly so in a larger supercell, of 114 atoms whose images lie 13.8 Å apart, and corrected them likewise. That changed their energies by +0.09 eV at 0 and +0.01 eV at −1. DD-RSH-CAM wasn't run in that cell, and its energies at those charges are given the same changes.", "Not every state passed its checks in the larger supercell: at a charge of +1, a filled level lies too near an empty one there to be sure that it holds its electrons. So that cell gives no settled energy at a charge of +1. Any figure for that charge is only rough, and takes its change from the nearest states that passed, as +0.09 eV at +1.", "As the Fermi level rises through the gap, the defect's charge goes from 0 to −1. (0/−1) lies 0.35 eV above the valence-band top and 0.99 eV below the conduction-band bottom. It isn't known whether the defect can turn positive.", "At a charge of −1, it has 4 S at 1.89 to 1.92 Å, where Mo had 6 S at 2.39 Å (of which 2 S are now 3.21 Å away), and lies 0.9 Å off the site, and one S atom has moved 1.0 Å towards the defect's site. At a charge of 0, with one unpaired electron and 57% of the atoms' spin on three Mo, it has 4 S at 1.89 to 1.93 Å, where Mo had 6 S at 2.39 Å (of which 2 S are now 3.24 Å away), and lies 0.9 Å off the site, and one S atom has moved 1.0 Å towards the defect's site.", "The defect's own relaxation in DD-RSH-CAM gained 0.01 eV at +1, 0.01 eV at 0 and 0.01 eV at −1.", "At a charge of 0 the defect can capture an electron from the conduction-band bottom, which frees 0.99 eV. The atoms then move, by 1.0 amu^½ Å in mass-weighted distance, and give 0.05 eV to phonons, so the emission peaks at 0.94 eV. They relax too little within the cell for the phonons' energy to be told from noise, but by a classical estimate the band is 0.12 eV wide at half its height at 300 K. As it came, that energy is 31 meV, for a Huang–Rhys factor of 1.6, which is only for information. The two states' parabolas cross 4.6 eV up, which is the classical barrier to capture without light. Any error in DD-RSH-CAM's gap passes into these energies. With so little relaxation the barrier can't be told from noise either. This hybrid's light wasn't checked against measurement.", "In r²SCAN another spin lay about as low at a charge of −1. The hybrid wasn't run with that spin, so such a charge may be more stable than it seems here.", "The remaining notes are on the crystal's structure and ground state.", "At its size, the gap in r²SCAN+rVV10 is typically 20 to 40% too narrow, by our tests, and can be under half the real one."]}, "run_times": {"this_property": ["Our DFT code, r²SCAN DFPT permittivity and Born charges with their ground state (6 atoms, 243 k-points, further k-points of its own for the field's response): 32 s on 4 vCPUs (Intel Xeon).", "Our DFT code, RPA@r²SCAN dielectric matrix at one q-point with its ground state (6 atoms, 9 k-points, 973 empty bands, 150 eV screening cutoff): 5 s on 16 vCPUs (AMD EPYC).", "Our DFT code, DD-RSH-CAM single point (6 atoms, 243 k-points): 16 s on 16 vCPUs (AMD EPYC).", "Our DFT code, DD-RSH-CAM's screened stand-in single point with band energies (6 atoms, 243 k-points, bands at 4 k-points): 43 s on 16 vCPUs (AMD EPYC).", "Our DFT code, r²SCAN single point, 2 runs (6 atoms): 4 s (98 k-points) and 9 s (432 k-points) on 4 vCPUs (Intel Xeon).", "Our DFT code, r²SCAN single point with band energies, 4 runs (6 atoms): from 7 s (98 k-points, bands at 8 k-points) to 11 s (98 k-points, bands at 79 k-points) on 4 vCPUs (Intel Xeon), summing to 34 s.", "Our DFT code, HSE06 single point with band energies (6 atoms, 243 k-points, bands at 4 k-points): 47 s on 16 vCPUs (Intel Xeon).", "Our DFT code, r²SCAN DFPT Γ-point phonons, permittivity and Born charges with their ground state (6 atoms, 243 k-points, further k-points of its own for the field's response): 12 s on 16 vCPUs (Intel Xeon).", "pydefect, finite-size charge corrections, 19 runs: 2 s each on 4 vCPUs (AMD EPYC), summing to 38 s.", "Our DFT code, DD-RSH-CAM single point of the perfect supercell for the step to the valence-band top (54 atoms, 1 k-point): 25 s on 16 vCPUs (Intel Xeon).", "Our DFT code, DD-RSH-CAM single point with band edges, on the relaxed atoms, for the step to the valence-band top (6 atoms, 162 k-points): 24 s on 16 vCPUs (Intel Xeon).", "Our DFT code, DD-RSH-CAM single point with band edges for the step to the valence-band top (6 atoms, 162 k-points): 17 s on 16 vCPUs (Intel Xeon).", "Its runs, timed or not, include those on the perfect crystal, and the semilocal search for the defect's structures."]}}